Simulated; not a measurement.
{"formula": "BaFe2IrO6(O2)", "space_group": "C2/m", "property": "altermagnetism and spin splitting", "method": {"name": "r²SCAN+U (U = 2.5 eV on Fe)", "program": "dft", "known_error": "Its classing of a given order agreed with a second analysis for all 137 antiferromagnets in our tests, so it is as sure as the calculated order and structure."}, "notes": ["The values leave out spin–orbit coupling.", "The remaining notes are on the crystal's structure and ground state.", "The ground state's two gaps alone don't show whether spin–orbit coupling has inverted the bands.", "The magnetic orders were compared without spin–orbit coupling, which is strong on Ir, and can change which is lowest.", "r²SCAN+U can choose the wrong magnetic order, or give one to a crystal that really has none."], "caution": "The crystal's structure or ground state is in some doubt; see the notes after the results.", "structure": {"cell": {"a": 6.614, "b": 6.36, "c": 7.417, "beta": 91.72}, "sites": [["Ba", "2a", 0, 0, 0], ["Fe", "4i", 0.4813, 0, 0.6893], ["Ir", "2c", 0, 0, 0.5], ["O", "4i", 0.2901, 0, 0.4925], ["O", "4i", 0.4043, 0, 0.9486], ["O", "8j", 0.0147, 0.203, 0.6918]], "relaxed_in": "r²SCAN+U (U = 2.5 eV on Fe)", "starting_structure": "a calculated one from the Alexandria database"}, "values": {"is_altermagnet": false, "largest_spin_moment_within_a_sphere_μB": 3.73}, "ground_state": {"method": "r²SCAN+U", "program": "dft", "energy_above_hull_meV_per_atom": 153, "magnetic_order": "antiferromagnetic"}, "notes_on_the_results": {"notes": ["In the calculated order, spins are parallel out to 2.83 Å, and opposed in all of the Fe–Ir pairs at 3.44 Å and in all at 3.48 Å. The real crystal's pattern can be another.", "It isn't an altermagnet, since a translation takes one spin's atoms to the other's, which makes the two spins' bands the same at every k-point. None of the orders that were searched is one.", "The remaining notes are on the crystal's structure and ground state.", "The crystal comes out as a metal with its U, which suits insulators: a U favours moments, and an order of charges or orbitals that would open a gap can be missed."]}}